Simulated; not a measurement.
{"formula": "Sm2Te3", "space_group": "Pnma", "property": "relaxed structure and formation energy", "method": {"name": "r²SCAN+rVV10", "program": "our DFT code", "known_error": "On compounds with a large volume per atom in our tests, it missed measured formation enthalpies by 0.06 eV per atom and volumes by 1.7% on average. Its competing phases and elements may have used any of our builds. Put on one zero, their energies agreed within 0.13 meV per atom in nine of ten, but about one magnetic run in fifty ended in another state."}, "notes": ["A learned potential took the relaxation's first steps, and DFT finished it. No distortion of lower symmetry was looked for, except any that an order of spins or orbitals brings, so the crystal may be unstable against one.", "The values with spin–orbit coupling rest on a further run, with no atom moved. All the others leave it out. In our tests on six compounds, our DFT code and VASP differed by 0.01 eV per atom on average in the coupling's effect on the formation energy.", "The hull is built from a list of measured and predicted phases of these elements, in the same method. Most of those were relaxed by a learned potential and then loosely by DFT, which in a few left the potential's cell as it was.", "A label such as Sm1 counts that element's sites, in the structure's order.", "The formation energy is relative to rhombohedral Sm and trigonal Te.", "Sm is calculated as trivalent, with its 4f electrons held in the core, so their moment and levels are left out. Its PAW file is pslibrary's, regenerated with an added f projector that was set by agreement with VASP.", "Holding 4f in the core leaves false steps in formation energy from one lanthanide to the next. The energy above the hull mostly cancels these steps. A frozen 4f shell overstates the lanthanides' contraction. In our r²SCAN tests against measured cells, insulators' volumes were typically 2% too large with Pr or Nd and 1 to 2% too small with Dy to Tm, against 0.5% too large with Y, La or Lu. Sm's empty 4f level may really lie below the conduction band, and narrow the gap.", "Without spin–orbit coupling, a narrow gap in r²SCAN+rVV10 of a compound of Sb, Te, Hg or Tl can be too wide as well as too narrow.", "Its values with spin–orbit coupling are our DFT code's without it, plus the changes that VASP finds in r²SCAN, since our DFT code can't add it with our PAW files that hold 4f electrons in the core."], "caution": "Some of these results are doubtful; see the notes after them.", "values": {"formation_energy_eV_per_atom": -1.72, "energy_above_hull_meV_per_atom": 0, "band_gap_eV": 0.14, "gap_is_direct": true, "least_direct_gap_eV": 0.14, "density_g_per_cm3": 7.23, "volume_Å3_per_atom": 31.4, "magnetic_order_without_4f_moments": "none", "formation_energy_with_spin_orbit_eV_per_atom": -1.703, "dimensions_of_bonding": 3, "is_polar": false, "nearest_neighbours_Å": {"Sm–Te": 3.14}, "neighbours": {"Sm1": "7 Te (5 at 3.14, 1 at 3.16 and 1 at 3.24 Å)", "Sm2": "8 Te (7 at 3.20 to 3.27 and 1 at 3.71 Å)", "Te1": "5 Sm (2 at 3.14, 1 at 3.16 and 2 at 3.20 Å)", "Te2": "5 Sm (4 at 3.14 to 3.24 and 1 at 3.71 Å)", "Te3": "5 Sm (2 at 3.14, 2 at 3.21 and 1 at 3.27 Å)"}, "lowest_mixture_of_other_formulas": [{"formula": "Sm5Te7", "space_group": "C2/m", "share_of_atoms": 0.768, "formation_energy_eV_per_atom": -1.692, "structure_is_from": "Alexandria"}, {"formula": "Sm10Te19", "space_group": "P4_2/n", "share_of_atoms": 0.232, "formation_energy_eV_per_atom": -1.522, "structure_is_by_analogy": true}], "energy_above_that_mixture_meV_per_atom": -67}, "measured": ["Measured: band gap 0.7 eV.", "Measured: density 7.31 g/cm³ (orthorhombic)."], "structure": {"cell": {"a": 12.142, "b": 4.348, "c": 11.895}, "sites": [["Sm", "4c", 0.0172, 0.25, 0.1877], ["Sm", "4c", 0.1961, 0.25, 0.4979], ["Te", "4c", 0.1186, 0.25, 0.9431], ["Te", "4c", 0.2756, 0.25, 0.1969], ["Te", "4c", 0.4571, 0.25, 0.8763]], "relaxed_in": "r²SCAN+rVV10", "before_relaxation": {"source": "a calculated one from the Materials Project", "space_group": "Pnma", "cell": {"a": 12.21, "b": 4.378, "c": 12}, "sites": [["Sm", "4c", 0.0165, 0.25, 0.1879], ["Sm", "4c", 0.1958, 0.25, 0.4983], ["Te", "4c", 0.1181, 0.25, 0.9438], ["Te", "4c", 0.2753, 0.25, 0.1957], ["Te", "4c", 0.4571, 0.25, 0.8759]]}}, "notes_on_the_results": {"notes": ["With a gap as narrow as this crystal's, r²SCAN+rVV10 can put the wrong valley lowest, as it does in Ge.", "Through its 7 Te, Sm1 shares faces with 2 Sm, edges with 8 Sm, and corners with 6 Sm. Through its 8 Te, Sm2 shares faces with 4 Sm, edges with 6 Sm, and corners with 8 Sm.", "Learned potentials relaxed some other structures of this formula and put them higher, and DFT didn't calculate them, so one may still be lower. The nearest are in space groups I-42d and Fddd, and are estimated to lie about 35 and 40 meV per atom higher.", "The relaxed crystal is itself among the listed phases, one from the Materials Project, and the Materials Project or the COD lists a sample in its space group.", "No moments survive from a start with parallel spins.", "The band gap is direct, at Γ. The calculation leaves out spin–orbit coupling, which may narrow or close its gap. In our tests on 257 tellurides, it took 0.2 eV off the gap in the median, and up to 0.6.", "In VASP's r²SCAN, any gap with spin–orbit coupling is at most 0.05 eV. That doesn't show what the gap in our DFT code's r²SCAN+rVV10 would be with the coupling."]}, "run_times": {"relaxation_and_ground_state": ["The learned potential PET-OMat, first guess at the structure, which DFT may not use (20 atoms): 7 s on 4 vCPUs (AMD EPYC).", "Our DFT code, r²SCAN+rVV10 single point, 5 runs (20 atoms): from 15 s (20 k-points, light settings) to 42 s (96 k-points) on 4 vCPUs, summing to 2.5 min.", "Our DFT code, r²SCAN+rVV10 relaxation (20 atoms, 32 k-points, 4 steps): 86 s on 4 vCPUs (Intel Xeon Platinum 8488C).", "Our DFT code, r²SCAN+rVV10 single point with band energies (20 atoms, 40 k-points, bands at 48 k-points): 16 s on 16 vCPUs (AMD EPYC).", "Our DFT code, r²SCAN+rVV10 single point with band energies (20 atoms, 40 k-points, bands at 4 k-points): 16 s on 4 vCPUs (AMD EPYC 9R45)."]}}